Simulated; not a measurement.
{"formula": "TlBaPS4", "space_group": "P2_1/m", "property": "band gap", "method": {"name": "HSE06, without phonons or spin–orbit coupling, but for the values that name the coupling", "program": "dft", "known_error": "In our tests on 150 semiconductors to which it gave 1 to 4 eV, HSE06 missed the measured gap by 0.3 eV on average, and was up to about 1 eV too narrow in ionic ones."}, "notes": ["The change that spin–orbit coupling makes to the gap is from HSE06 made self-consistent with it.", "In our tests on 16 gaps under 4 eV, HSE06 with the coupling was 0.2 eV narrower than measured on average, and it can be 1 eV narrower in an ionic crystal.", "Coordinates of k are in the reciprocal axes of the conventional cell."], "values": {"band_gap_eV": 3.0, "gap_type": "indirect, but nearly direct", "valence_top_at": "zone-boundary point k = (0.5, 0, 0)", "conduction_bottom_at": "zone-boundary point k = (0.5, 0, −0.5)", "least_direct_gap_eV": 3.03, "least_direct_gap_at": "zone-boundary point k = (0.5, 0, −0.5)", "band_gap_with_spin_orbit_eV": 2.92, "gap_type_with_spin_orbit": "indirect", "least_direct_gap_with_spin_orbit_eV": 2.95}, "structure": {"cell": {"a": 6.616, "b": 6.679, "c": 8.879, "beta": 107.82}, "sites": [["Tl", "2e", 0.2028, 0.25, 0.4203], ["Ba", "2e", 0.2769, 0.25, 0.9652], ["P", "2e", 0.6781, 0.25, 0.7761], ["S", "2e", 0.8183, 0.25, 0.0202], ["S", "2e", 0.8927, 0.25, 0.6559], ["S", "4f", 0.5155, 0.5044, 0.2777]], "relaxed_in": "r²SCAN+rVV10", "starting_structure": "a calculated one from the Alexandria database"}, "ground_state": {"method": "r²SCAN+rVV10", "program": "dft", "energy_above_hull_meV_per_atom": 0, "band_gap_eV": 2.36, "band_gap_with_spin_orbit_eV": 2.28, "magnetic_order": "none"}, "run_times": {"this_property": ["HSE06 single point with band energies, 2 runs (14 atoms): 8 s (12 k-points, bands at 2 k-points) and 17 s (24 k-points, bands at 6 k-points) on 16 vCPUs (AMD EPYC).", "HSE06+SOC single point with band energies (14 atoms, 12 k-points, bands at 2 k-points): 44 s on 16 vCPUs (AMD EPYC).", "Together these used 18 vCPU-minutes."]}}